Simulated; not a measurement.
{"material": "LaCu₂ on ZnTe(001)", "family": "metallic compounds on III–V and II–VI semiconductors", "design": {"semiconductor": "ZnTe", "face": "(001)", "contact": "LaCu2"}, "name": "LaCu₂ on ZnTe(001)", "semiconductor": "ZnTe", "semiconductor_face": "(001)", "contact": "LaCu2", "contact_structure": "relaxed from COD 1524225", "contact_space_group": "P6/mmm", "spin": "none, so any magnetic order is left out", "terminating_element": null, "segregated_element": null, "method": "Periodic cells of alternating semiconductor and contact, each with two interfaces and its own orientation of the contact, which takes the strain. The learned potential PET-MAD chose each cell's endings and arrangement. Our DFT code then relaxed all but the semiconductor's middle in r²SCAN (PAW, 480 eV). A barrier joins r²SCAN's Fermi level to the bulk's HSE06 band edges through the electrostatic potential in that middle, with spin–orbit coupling in the valence edge. It and the interface energy are means of the cell's two interfaces. The interface energy is against the bulk semiconductor and the strained contact, whose strain energy is the learned potential's, at the chemical potentials given, which are in the middle of any range that is left free, and against the pure element for any added atoms. That with no reservoir has each cell at the potentials that favour it least, of those that the two crystals allow. A relaxation has settled once its forces are under 0.12 eV/Å and the next step promises under 0.03 eV, or once they are under 0.35 eV/Å and two steps have gained under 0.03 eV.", "check_against_measurements": {"summary": "This method failed its comparison with measurements on such contacts. Against 47 published barriers of cleanly laid contacts on III–V crystals, nearly all pure metals and two on an antimony-covered face, it was 0.30 eV off (root mean square), and 0.19 eV too low on average. The difference between two contacts on one crystal was 0.22 eV off, which is worse than the 0.17 eV of predicting none, though the difference between two semiconductors under one metal did beat that. These compounds, the ordered alloys and interface energies are unchecked. So these values are this method's, and aren't known to be a real contact's.", "properties": {}}, "notes": ["every interface is clean and at 0 K; the search lets the outer 3 to 4 Å of each crystal mix, which for a reactive metal can take up most or all of the contact, as that may be only 11 Å thick", "the search is short and can miss the lowest arrangement, and the barriers have no image lowering or band bending", "the k-mesh is shifted to leave out the zone's centre, so states at a band's very edge aren't sampled; a negative barrier means that the Fermi level lies in the band, and its size is rough", "VASP supplied the band edges' small steps from the k-mesh to the true extrema, and the spin–orbit shift", "the comparison with measurements above has no II–VI crystal; in a separate one, electron barriers on ZnS, ZnTe and CdTe were nearly 0.4 eV too low"], "caution": "Some of these results are doubtful; see the notes after them.", "electron_barrier_eV": 0.61, "hole_barrier_eV": 1.34, "hse06_band_gap_eV": 1.96, "interface_energy_J_per_m2": -0.88, "interface_energy_with_no_reservoir_J_per_m2": -0.38, "values_are": "means over the cells", "cells_without_a_result": 0, "barrier_standard_error_eV": 0.15, "barrier_standard_error_is": "from the difference between a cell's two interfaces", "chemical_potentials_against_the_elements_eV": {"Zn": -0.57, "Te": -0.57, "La": -0.3, "Cu": -0.15}, "cells": [{"contact_face": "(10-12)", "contact_strains_percent": [3.0, 0.5], "area_angstrom2": 74.8, "formula": "Cu28La18Te34Zn28", "electron_barrier_eV": 0.61, "hole_barrier_eV": 1.34, "interface_energy_J_per_m2": -0.88, "rough_electron_barriers_at_the_semiconductors_upper_and_lower_faces_from_the_field_in_its_middle_eV": [0.77, 0.46], "k_mesh": [4, 4, 1], "largest_force_eV_per_angstrom": 0.095, "relaxation_settled": true, "thickest_mixed_layer_angstrom": 1.4, "contact_atoms": 46, "contact_atoms_over_3.6_angstrom_from_the_semiconductors": 30, "structure_from_the_learned_potential": {"lattice_angstrom": [[8.647, 0.0, 0.0], [0.0, 8.647, 0.0], [2.366, 4.298, 37.483]], "species": ["Cu", "Cu", "Cu", "Cu", "La", "La", "Cu", "Cu", "Cu", "Cu", "La", "La", "Te", "Te", "La", "La", "Te", "Te", "Zn", "Zn", "Zn", "Zn", "Te", "Te", "Te", "Te", "Zn", "Zn", "Zn", "Zn", "Te", "Te", "Te", "Te", "Zn", "Zn", "Zn", "Zn", "Te", "Te", "Te", "Te", "Zn", "Zn", "Zn", "Zn", "Te", "Te", "Te", "Te", "Zn", "Zn", "Zn", "Zn", "Te", "Te", "Te", "Te", "Zn", "Zn", "Zn", "Zn", "Te", "Te", "Te", "Te", "Zn", "Zn", "Zn", "Zn", "Te", "Te", "Te", "Te", "La", "La", "Te", "Te", "La", "La", "Cu", "Cu", "Cu", "Cu", "Cu", "Cu", "Cu", "Cu", "La", "La", "Cu", "Cu", "Cu", "Cu", "La", "La", "Cu", "Cu", "Cu", "Cu", "La", "La", "Cu", "Cu", "Cu", "Cu", "La", "La"], "cartesian_positions_angstrom": [[4.624, 6.494, -14.961], [4.625, 2.171, -14.96], [3.442, 4.334, -14.34], [3.442, 0.01, -14.34], [6.638, 4.331, -13.888], [6.638, 0.006, -13.888], [-0.015, 2.168, -13.114], [-0.013, 6.492, -13.112], [1.165, 4.331, -13.118], [1.165, 0.008, -13.118], [3.258, 6.489, -12.082], [3.258, 2.165, -12.082], [5.47, 0.001, -10.854], [5.469, 4.325, -10.854], [7.89, 2.164, -10.303], [7.89, 6.488, -10.302], [1.737, -0.0, -10.109], [1.737, 4.323, -10.109], [3.931, 4.326, -8.528], [3.931, 0.002, -8.528], [7.943, 4.322, -8.231], [7.943, -0.002, -8.231], [4.29, 6.489, -7.017], [4.29, 2.165, -7.017], [0.006, 6.482, -6.832], [0.006, 2.158, -6.832], [6.486, 2.162, -5.35], [6.486, 6.486, -5.35], [2.162, 2.162, -5.35], [2.162, 6.486, -5.35], [6.486, 4.324, -3.822], [6.486, 8.647, -3.822], [2.162, 4.324, -3.822], [2.162, 8.647, -3.822], [0.0, 0.0, -2.293], [0.0, 4.324, -2.293], [4.324, 0.0, -2.293], [4.324, 4.324, -2.293], [0.0, 2.162, -0.764], [0.0, 6.486, -0.764], [4.324, 2.162, -0.764], [4.324, 6.486, -0.764], [2.162, 6.486, 0.764], [2.162, 2.162, 0.764], [6.486, 6.486, 0.764], [6.486, 2.162, 0.764], [2.162, 8.647, 2.293], [2.162, 4.324, 2.293], [6.486, 8.647, 2.293], [6.486, 4.324, 2.293], [4.324, 4.324, 3.822], [4.324, 0.0, 3.822], [8.647, 4.324, 3.822], [8.647, 0.0, 3.822], [4.324, 6.486, 5.35], [4.324, 2.162, 5.35], [8.647, 6.486, 5.35], [8.647, 2.162, 5.35], [6.5, 2.16, 6.872], [6.5, 6.483, 6.871], [2.148, 2.161, 6.862], [2.148, 6.485, 6.864], [2.104, 8.648, 8.394], [2.105, 4.321, 8.394], [6.547, 8.643, 8.41], [6.547, 4.321, 8.411], [4.311, 4.32, 9.787], [4.311, 8.644, 9.786], [0.022, 8.644, 10.022], [0.022, 4.32, 10.021], [4.178, 2.158, 11.328], [4.18, 6.482, 11.328], [8.562, 2.159, 11.683], [8.56, 6.483, 11.682], [6.174, 8.646, 12.699], [6.174, 4.321, 12.699], [3.256, 4.314, 14.161], [3.256, 8.637, 14.161], [0.795, 2.151, 14.885], [0.794, 6.475, 14.885], [6.358, 2.154, 15.261], [6.358, 6.478, 15.26], [7.499, 4.317, 15.391], [7.499, -0.006, 15.391], [3.708, 6.473, 15.745], [3.708, 2.15, 15.744], [2.363, 4.31, 16.619], [2.364, 8.633, 16.619], [5.258, 8.633, 17.104], [5.258, 4.308, 17.104], [8.744, 4.31, 17.429], [8.744, 8.634, 17.429], [7.46, 6.472, 17.691], [7.46, 2.148, 17.692], [1.952, 2.148, 18.731], [1.952, 6.471, 18.731], [5.306, 6.473, 19.266], [5.307, 2.149, 19.268], [4.101, 8.636, 19.835], [4.101, 4.312, 19.835], [7.316, 4.305, 20.25], [7.316, 8.628, 20.25], [1.836, 8.634, 20.927], [1.836, 4.31, 20.927], [0.688, 2.148, 21.522], [0.689, 6.472, 21.525], [3.915, 6.469, 21.983], [3.914, 2.145, 21.984]]}, "structure_relaxed_in_r2scan": {"lattice_angstrom": [[8.647, 0.0, 0.0], [0.0, 8.647, 0.0], [2.458, 4.3, 37.589]], "species": ["Cu", "Cu", "Cu", "Cu", "La", "La", "Cu", "Cu", "Cu", "Cu", "La", "La", "Te", "Te", "La", "La", "Te", "Te", "Zn", "Zn", "Zn", "Zn", "Te", "Te", "Te", "Te", "Zn", "Zn", "Zn", "Zn", "Te", "Te", "Te", "Te", "Zn", "Zn", "Zn", "Zn", "Te", "Te", "Te", "Te", "Zn", "Zn", "Zn", "Zn", "Te", "Te", "Te", "Te", "Zn", "Zn", "Zn", "Zn", "Te", "Te", "Te", "Te", "Zn", "Zn", "Zn", "Zn", "Te", "Te", "Te", "Te", "Zn", "Zn", "Zn", "Zn", "Te", "Te", "Te", "Te", "La", "La", "Te", "Te", "La", "La", "Cu", "Cu", "Cu", "Cu", "Cu", "Cu", "Cu", "Cu", "La", "La", "Cu", "Cu", "Cu", "Cu", "La", "La", "Cu", "Cu", "Cu", "Cu", "La", "La", "Cu", "Cu", "Cu", "Cu", "La", "La"], "cartesian_positions_angstrom": [[4.614, 6.493, -14.964], [4.615, 2.17, -14.963], [3.422, 4.331, -14.38], [3.422, 0.007, -14.38], [6.629, 4.331, -13.935], [6.629, 0.006, -13.935], [-0.048, 2.168, -13.118], [-0.047, 6.492, -13.116], [1.14, 4.33, -13.219], [1.14, 0.006, -13.219], [3.196, 6.49, -12.126], [3.196, 2.166, -12.126], [5.446, 0.003, -10.858], [5.446, 4.327, -10.858], [7.866, 2.165, -10.33], [7.866, 6.488, -10.33], [1.757, 0.003, -10.057], [1.757, 4.327, -10.057], [3.96, 4.325, -8.526], [3.96, 0.001, -8.526], [8.006, 4.325, -8.219], [8.006, 0.002, -8.219], [4.308, 6.487, -6.986], [4.308, 2.163, -6.986], [0.0, 6.487, -6.8], [0.0, 2.163, -6.8], [6.486, 2.162, -5.35], [6.486, 6.486, -5.35], [2.162, 2.162, -5.35], [2.162, 6.486, -5.35], [6.486, 4.324, -3.822], [6.486, 8.647, -3.822], [2.162, 4.324, -3.822], [2.162, 8.647, -3.822], [0.0, 0.0, -2.293], [0.0, 4.324, -2.293], [4.324, 0.0, -2.293], [4.324, 4.324, -2.293], [0.0, 2.162, -0.764], [0.0, 6.486, -0.764], [4.324, 2.162, -0.764], [4.324, 6.486, -0.764], [2.162, 6.486, 0.764], [2.162, 2.162, 0.764], [6.486, 6.486, 0.764], [6.486, 2.162, 0.764], [2.162, 8.647, 2.293], [2.162, 4.324, 2.293], [6.486, 8.647, 2.293], [6.486, 4.324, 2.293], [4.324, 4.324, 3.822], [4.324, 0.0, 3.822], [8.647, 4.324, 3.822], [8.647, 0.0, 3.822], [4.324, 6.486, 5.35], [4.324, 2.162, 5.35], [8.647, 6.486, 5.35], [8.647, 2.162, 5.35], [6.502, 2.16, 6.874], [6.502, 6.483, 6.874], [2.144, 2.161, 6.882], [2.144, 6.484, 6.883], [2.112, 8.646, 8.403], [2.112, 4.322, 8.403], [6.564, 8.645, 8.374], [6.564, 4.321, 8.374], [4.346, 4.32, 9.779], [4.346, 8.644, 9.779], [0.018, 8.645, 10.036], [0.018, 4.321, 10.036], [4.187, 2.158, 11.297], [4.187, 6.482, 11.296], [8.549, 2.158, 11.659], [8.549, 6.482, 11.659], [6.155, 8.642, 12.753], [6.155, 4.319, 12.753], [3.208, 4.316, 14.108], [3.208, 8.639, 14.108], [0.781, 2.154, 14.898], [0.781, 6.478, 14.897], [6.369, 2.155, 15.322], [6.369, 6.478, 15.322], [7.528, 4.317, 15.444], [7.528, -0.007, 15.444], [3.729, 6.476, 15.688], [3.729, 2.152, 15.687], [2.331, 4.313, 16.568], [2.331, 8.636, 16.568], [5.232, 8.637, 17.102], [5.232, 4.313, 17.102], [8.739, 4.311, 17.515], [8.739, 8.635, 17.515], [7.442, 6.473, 17.733], [7.443, 2.15, 17.733], [1.961, 2.149, 18.726], [1.961, 6.473, 18.726], [5.27, 6.473, 19.265], [5.271, 2.149, 19.266], [4.089, 8.634, 19.883], [4.089, 4.31, 19.883], [7.27, 4.31, 20.305], [7.27, 8.633, 20.305], [1.842, 8.632, 20.96], [1.842, 4.308, 20.961], [0.703, 2.146, 21.563], [0.704, 6.47, 21.565], [3.953, 6.471, 22.034], [3.952, 2.147, 22.034]]}}], "notes_on_the_results": {"notes": ["in cell 1 the two interfaces together are rich in the semiconductor's anions, as the search could choose among a face's endings and add atoms; a real contact with fewer to draw on could have another barrier", "a negative interface energy may mean that the two crystals gain by reacting, or may come from where a free chemical potential was put in its range. The barrier is that of the arrangements found, and another search could give a different one", "the search could add or remove atoms at the chemical potentials given, as if from a reservoir, and the interface energy includes what that gained; had the two crystals been their only source, with pure elements left over, the same cells would give −0.38 J/m², or less if those elements reacted in turn", "the calculated gap is 0.2 to 0.4 eV narrower than the measured one"]}, "run_times": ["structure search with the learned potential PET-MAD (108 atoms): 690 s on 16 vCPUs (AMD EPYC).", "r²SCAN relaxation in our DFT code (108 atoms): 147 s on 16 vCPUs (AMD EPYC).", "r²SCAN single point in our DFT code (108 atoms): 1,256 s on 16 vCPUs (AMD EPYC)."]}